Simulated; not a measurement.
{"material": "amorphous As₁₀Ge₉In₈Te₇₃", "nominal_atomic_percent": {"As": 10.0, "Ge": 9.0, "In": 8.0, "Te": 73.0}, "how_its_cells_were_made": "A learned potential (a NEP) cooled 6 melts of about 100 atoms (starting temperature 1200 K) at 0.7 K/ps, under 0.3 GPa, and another, PET-MAD, annealed them. VASP, in r²SCAN+rVV10 without spin, then relaxed each glass's atoms and volume at 0 K. The melts were cooled under a load, which was chosen to bring six trial glasses near their measured densities. So fast a quench leaves more disorder than a real glass has, and the composition may really crystallise or unmix.", "cell": "Number 2 of 6. One cell's values scatter about the glass's.", "atoms_in_the_cell": {"As": 10, "Ge": 9, "In": 8, "Te": 73}, "structure": {"method": "A learned potential's quench, last relaxed in r²SCAN+rVV10 by our DFT code.", "cubic_cell_side_angstrom": 15.208, "positions_angstrom": {"As": [[5.89, 14.98, 0.32], [5.91, 7.71, 7.27], [8.08, 4.5, 4.11], [0.93, 13.51, 14.02], [7.67, 5.04, 9.81], [12.65, 10.67, 5.48], [14.82, 10.65, 8.69], [4.52, 13.74, 12.02], [2.35, 2.38, 7.38], [1.16, 5.11, 12.53]], "Ge": [[0.08, 14.23, 0.98], [0.9, 5.59, 0.81], [13.93, 0.94, 8.83], [3.95, 13.73, 1.29], [6.31, 11.61, 7.27], [7.9, 1.49, 10.62], [1.96, 15.07, 4.5], [0.22, 2.71, 6.16], [5.66, 14.47, 9.92]], "In": [[10.22, 2.19, 7.15], [7.8, 1.3, 3.06], [13.93, 13.29, 11.29], [11.4, 2.19, 3.44], [3.46, 8.56, 1.72], [8.97, 13.1, 12.66], [11.92, 13.61, 1.62], [8.38, 7.59, 1.53]], "Te": [[9.38, 8.87, 5.7], [2.14, 9.01, 4.18], [8.1, 6.07, 12.16], [1.2, 12.32, 10.06], [11.59, 6.26, 8.97], [13.87, 4.59, 11.73], [5.37, 1.98, 1.78], [8.06, 12.83, 5.77], [1.51, 8.91, 8.11], [1.33, 8.02, 15.11], [4.81, 9.8, 6.14], [0.96, 14.97, 8.14], [1.48, 3.5, 14.55], [14.62, 0.55, 4.82], [5.91, 4.51, 12.88], [11.43, 9.62, 15.02], [1.65, 1.05, 12.08], [10.08, 5.3, 1.61], [2.13, 3.45, 10.75], [14.31, 12.31, 2.4], [5.41, 9.73, 10.7], [5.67, 10.26, 1.44], [10.67, 11.01, 11.82], [10.97, 8.51, 2.33], [10.71, 4.3, 5.29], [2.27, 12.43, 4.6], [0.06, 7.07, 9.66], [4.35, 6.15, 5.76], [8.02, 1.72, 13.22], [13.72, 0.89, 11.4], [11.69, 12.58, 9.79], [7.71, 13.91, 2.0], [3.7, 1.71, 5.25], [7.1, 6.89, 3.99], [8.96, 6.64, 8.17], [9.75, 3.21, 9.82], [13.52, 5.29, 1.14], [7.61, 10.55, 9.29], [13.54, 8.2, 5.54], [8.93, 10.95, 3.92], [10.33, 0.27, 13.17], [4.78, 7.23, 9.6], [12.21, 5.96, 13.41], [4.71, 5.97, 1.24], [13.96, 12.07, 13.76], [4.22, 0.81, 13.27], [4.46, 13.31, 7.94], [1.83, 10.12, 11.88], [13.84, 3.44, 8.08], [14.55, 8.93, 11.65], [13.32, 0.63, 0.32], [4.03, 6.35, 13.75], [2.4, 4.92, 2.88], [7.09, 8.87, 14.7], [9.71, 2.51, 1.2], [11.9, 15.15, 7.52], [6.32, 12.48, 13.41], [7.76, 1.21, 5.97], [11.28, 7.69, 11.3], [9.94, 11.93, 0.44], [14.49, 12.21, 6.61], [6.46, 3.76, 6.09], [15.05, 4.73, 4.56], [2.14, 0.44, 1.85], [5.56, 1.86, 9.55], [10.99, 14.73, 4.04], [2.76, 11.89, 15.02], [10.98, 10.3, 7.47], [2.53, 5.23, 7.64], [8.29, 14.19, 9.86], [14.11, 2.77, 2.55], [4.83, 12.96, 3.65], [14.83, 8.42, 3.15]]}}, "density": {"method": "The volume that VASP's r²SCAN+rVV10 gave after the learned potential's quench.", "known_error": "It was about 4% under the measured density in 32 chalcogenide glasses and films.", "g_per_cm3": 5.49}, "thermal_conductivity": {"method": "Calculated by the harmonic theory of Allen and Feldman, in r²SCAN+rVV10 without spin, by our plane-wave PAW DFT code. That relaxed the cell's atoms again at its volume, to 0.003 eV/Å, and found its force constants by perturbation theory, at 300 eV and Γ. They were interpolated to 4×4×4 wavevectors, with the long-ranged forces of the Born charges. A mode's diffusivity sums its couplings to the others by the heat flux, and we gave that sum's delta function a Gaussian's standard deviation of 0.27 meV, which is four spacings of the lower half of the modes. The modes have Bose–Einstein statistics, and the structure is frozen at every temperature. Anharmonicity, the long free paths of sound waves, any electrons' heat and a film's interfaces are left out.", "known_error": "It usually reads low, and it failed its check on changes. For about 35 chalcogenide glasses and films at room temperature, it gave a median of about 0.75 of the measured value, and 0.6 to 1.15 for eight in ten. Most bulk selenides read about 0.7, as did Ge₂Sb₂Te₅, the best-measured film, while one laboratory's films and two Te-rich glasses mostly read high. It followed the changes among bulk Ge–Ga–Se glasses, but among like tellurides it did worse than assuming none. Other temperatures are unchecked, and many such glasses soften or crystallise below 600 K.", "cautions": ["Some of these results are doubtful; see the notes after them."], "at_300_k_w_per_m_k": 0.124, "along_x_y_and_z_at_300_k_w_per_m_k": [0.117, 0.127, 0.129], "by_temperature_w_per_m_k": {"100 K": 0.118, "150 K": 0.122, "200 K": 0.123, "250 K": 0.124, "300 K": 0.124, "400 K": 0.125, "500 K": 0.125, "600 K": 0.125}, "notes_on_the_results": {"cautions": ["In this cell, some interpolated modes away from Γ are imaginary, and are left out."]}}, "dielectric_response": {"method": "Perturbation theory in r²SCAN+rVV10 by our DFT code, on one shifted k-point, with the ions' part from the harmonic modes at Γ. One soft mode can dominate that part in a cell.", "known_error": "These weren't checked against measurements, and defect levels in a quenched cell's gap can inflate them. In 99 chalcogenide cells the electronic constant was a median 6% above that of a method in VASP, and the static one 9%. In this cell, the program warned that the k-points may be too few for this response.", "electronic_dielectric_constant": 14.9, "static_dielectric_constant": 27.3, "mean_born_charges_e": {"As": 1.37, "Ge": 1.95, "In": 2.84, "Te": -0.74}}, "run_times": ["r²SCAN+rVV10 relaxation, perturbation theory with a field and Allen–Feldman sums in our DFT code (100 atoms): 3,116 s on 16 vCPUs (AMD EPYC)."]}